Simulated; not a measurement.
{"formula": "Ba4MgAu", "space_group": "P2_1/m", "property": "electric field gradients and quadrupole couplings", "method": {"name": "r²SCAN", "program": "dft", "known_error": "In our tests on 74 crystals, none a known magnet or with a U, 83 quadrupole couplings lay typically 10% from the measured ones, but small ones can be far off, and in four salts with nearly degenerate d orbitals Fe's Mössbauer splittings were mostly 1.6 to 3 times too large."}, "notes": ["The gradients are for atoms at rest. Vzz is the tensor's principal value of largest size. A coupling is the size of eQVzz/h, for the isotope's tabulated quadrupole moment Q (Stone, IAEA, INDC(NDS)-0833, 2021). A site's number counts its element's sites in the structure's order. The gradients are calculated with harder PAW data than usual, which can change the gradients at elements other than Au by about a tenth.", "Spin–orbit coupling is left out, which can move the gradients at and beside Au. In our tests it moved some heavy elements' by next to nothing, and Bi's in Bi₂Se₃ by over half."], "caution": "Some of these results are doubtful; see the notes after them.", "structure": {"cell": {"a": 6.588, "b": 8.951, "c": 9.599, "beta": 101.66}, "sites": [["Ba", "2e", 0.1144, 0.25, 0.0557], ["Ba", "2e", 0.7751, 0.25, 0.6396], ["Ba", "4f", 0.3397, 0.5203, 0.7595], ["Mg", "2e", 0.2204, 0.25, 0.4328], ["Au", "2e", 0.5968, 0.25, 0.9563]], "relaxed_in": "r²SCAN", "starting_structure": "a calculated one from the Alexandria database"}, "values": {"sites": {"Ba1": {"Vzz_1e21_V_per_m2": -5.61, "asymmetry": 0.79, "isotope": "137Ba", "quadrupole_coupling_size_MHz": 32.0, "highest_NQR_line_MHz": 17.6}, "Ba2": {"Vzz_1e21_V_per_m2": 3.13, "asymmetry": 0.07, "isotope": "137Ba", "quadrupole_coupling_size_MHz": 17.9, "highest_NQR_line_MHz": 8.94}, "Ba3": {"Vzz_1e21_V_per_m2": 5.41, "asymmetry": 0.54, "isotope": "137Ba", "quadrupole_coupling_size_MHz": 30.9, "highest_NQR_line_MHz": 16.2}, "Mg": {"Vzz_1e21_V_per_m2": -0.91, "asymmetry": 0.77, "isotope": "25Mg", "quadrupole_coupling_size_MHz": 4.36, "highest_NQR_line_MHz": 1.2}}}, "ground_state": {"method": "r²SCAN", "program": "dft", "energy_above_hull_meV_per_atom": 58, "magnetic_order": "ferromagnetic", "kind_of_order_is_decided_in_this_method": false}, "notes_on_the_results": {"notes": ["The run for the nuclei lost most of the crystal's weak moments, so its values aren't those of the magnetic state.", "At Ba1, Ba2, Ba3 and Mg, a coarser mesh of k-points may change the gradient by up to a quarter, or by 0.04 × 10²¹ V/m² where it is small.", "The remaining notes are on the crystal's structure and ground state.", "The magnetic order is undecided, since a rougher run with opposed spins, which are slight within the atomic spheres, ended near or below parallel spins and wasn't followed up. DFT often gives a metal weak moments that the real one lacks, so this one's may not be real."]}, "run_times": {"this_property": ["r²SCAN single point with electric field gradients, 2 runs (12 atoms, spin-polarised, 800 eV cutoff): 9.9 min (160 k-points) and 22 min (350 k-points) on 16 vCPUs (AMD EPYC).", "r²SCAN single point, 2 runs (12 atoms, 160 k-points, spin-polarised): 4.3 to 15 min each on 16 vCPUs (AMD EPYC).", "Together these used 14 vCPU-hours."]}}